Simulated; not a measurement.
{"formula": "Cs2KTlBi2", "space_group": "Ibam", "property": "orbital make-up of the electronic states", "method": {"name": "r²SCAN+rVV10, with Löwdin's projections of the states", "program": "our DFT code", "known_error": "In our tests on 61 crystals, our DFT code and VASP agreed within 0.05 eV on a centre and 1 point on a share nine times in ten, but another choice of orbitals often changes a share by 10 to 60% of itself, and typically moves a centre by 0.1 eV, or by 0.3 for an early metal's d and 0.7 for a metal's p."}, "notes": ["Our DFT code projects the states on free atoms' orbitals, made orthogonal by Löwdin's method, and our own script averages over energy, so counts and shares are approximate.", "A shell's centre is the mean energy of the middle 80% of its filled states, over all its element's atoms, and its marks are the means around their 10% and 90% points. Its count includes its share of the bonds, so a formally empty shell has one too.", "Energies are from the valence-band top, and states are counted down to −17 eV. A shell may have gaps between its marks, so its centre is a mean and needn't be a level. Weight in a distant band can pull a mark far out, and the centre too.", "The shares of the highest filled and the lowest empty state are means over any states that are degenerate with them. Those within 0.3 eV can differ, since a flatter band nearby can outweigh that state.", "The rest of the states lies in shells that aren't named, such as most elements' outer s, or in no orbital, as between the atoms. At the lowest empty state it is so large that the named shells are a poor description. Most metals' empty p shells aren't projected on, so their neighbours' counts and shares take in part of that weight.", "The empty d shell of Cs isn't projected on, so the other atoms' shares take in part of that weight.", "These states are calculated without spin–orbit coupling, which would split Bi 6p, Cs 5p and Tl 6p, and could mix or swap the make-up of the band edges.", "The remaining notes are on the crystal's structure and ground state.", "Without spin–orbit coupling, the gap in r²SCAN+rVV10 of a compound of Pb, Bi or Po can be far wider than the real one, as it is in PbTe and Bi₂Te₃.", "With spin–orbit coupling a gap in r²SCAN+rVV10 is usually too narrow, so it needn't be nearer the real one than the gap without."], "values": {"filled_shells": {"Cs 5p": {"electrons_per_atom": 6.0, "centre_eV": -9.67, "lower_mark_eV": -10.0, "upper_mark_eV": -9.3}, "K 3p": {"electrons_per_atom": 6.0, "centre_eV": -14.84, "lower_mark_eV": -14.9, "upper_mark_eV": -14.7}, "Tl 6s": {"electrons_per_atom": 1.4, "centre_eV": -5.88, "lower_mark_eV": -9.0, "upper_mark_eV": -5.6}, "Tl 6p": {"electrons_per_atom": 1.8, "centre_eV": null, "lower_mark_eV": null, "upper_mark_eV": -0.9}, "Bi 6s": {"electrons_per_atom": 1.7, "centre_eV": -9.87, "lower_mark_eV": -11.2, "upper_mark_eV": -7.8}, "Bi 6p": {"electrons_per_atom": 4.1, "centre_eV": -0.96, "lower_mark_eV": -3.4, "upper_mark_eV": -0.3}}, "shares_within_0.3_eV_of_the_valence_band_top_percent": {"Bi 6p": 91, "Tl 6p": 1, "the rest": 7}, "shares_within_0.3_eV_of_the_conduction_band_bottom_percent": {"Bi 6p": 51, "Tl 6s": 22, "Tl 6p": 1, "Bi 6s": 1, "the rest": 25}, "shares_of_the_highest_filled_state_percent": {"Bi 6p": 94, "the rest": 6}, "shares_of_the_lowest_empty_state_percent": {"Bi 6p": 24, "Bi 6s": 16, "Tl 6s": 4, "the rest": 55}}, "structure": {"cell": {"a": 8.07, "b": 17.053, "c": 7.828}, "sites": [["Cs", "8j", 0.2496, 0.333, 0], ["K", "4a", 0, 0, 0.25], ["Tl", "4b", 0.5, 0, 0.25], ["Bi", "8j", 0.2042, 0.6004, 0]], "relaxed_in": "r²SCAN+rVV10", "starting_structure": "a calculated one from the Alexandria database"}, "ground_state": {"method": "r²SCAN+rVV10", "program": "our DFT code", "energy_above_hull_meV_per_atom": 3, "magnetic_order": "none"}, "notes_on_the_results": {"notes": ["Part of Tl 6p lies far down, among the s bands, which pull its lower mark down to −10.1 eV, and can pull its centre too, which comes out at −3.00 eV, so neither is given as a value.", "The highest energy at which Cs 5p holds most of the states is −9.22 eV, with no empty range between that and the next filled states. The highest energy at which K 3p holds most of the states is −14.67 eV, and the next band begins 2.75 eV above that."]}, "run_times": {"this_property": ["Our DFT code, r²SCAN+rVV10 single point with density of states (12 atoms, 4×4×4 k-mesh, 8×8×8 k-mesh for the density of states): 29 s on 16 vCPUs (AMD EPYC)."]}}